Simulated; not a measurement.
{"formula": "LiCl", "space_group": "Fm-3m", "property": "relaxed structure and ground state", "method": {"name": "r²SCAN+D4", "program": "dft", "in_general": "The crystal is relaxed with density functional theory in a plane-wave PAW code, using r²SCAN+D4, with spin. That is r²SCAN, a meta-GGA functional, with the D4 correction for dispersion forces. DFT starts from a learned potential's guess (PET-MAD or PET-OMat) where that lies near the starting structure, and from the starting structure too where the guess goes far. A few collinear magnetic orders are tried wherever a moment survives, and the relaxation keeps the starting symmetry unless such an order lowers it. All this is at 0 K, for perfectly ordered crystals, without zero-point energy, spin–orbit coupling or a Hubbard U. D4 adds an attraction between pairs of atoms, whose strength goes by their elements, their numbers of neighbours and their estimated charges, and a term for triples. For many elements the pairs' strength can change abruptly with the number of neighbours, which put steps of up to 40 meV per atom in the energies of their measured crystals as we scaled the cells. Such steps turned up with Be, Na, Mg, K, Ca, Cr, Mn, Fe, Co, Ni, Rb, Sr, Tc, Ru, Pd, In, Sn, Cs, Ba, Eu, Re, Os, Tl and Pb, though seldom with some of them. Smaller ones, of up to about 7 meV per atom, also turned up with some of the other elements, most often Mo and W."}, "values": {"volume_Å3_per_atom": 16.5, "density_g_per_cm3": 2.13, "formation_energy_eV_per_atom": -2.114, "band_gap_eV": 7.37, "least_direct_gap_eV": 7.37, "magnetic_order": "none"}, "structure": {"cell": {"a": 5.092}, "sites": [["Li", "4a", 0, 0, 0], ["Cl", "4b", 0.5, 0.5, 0.5]], "relaxed_in": "r²SCAN+D4", "starting_structure": "a measured one from the Crystallography Open Database", "before_relaxation": {"space_group": "Fm-3m", "cell": {"a": 5.143}, "sites": [["Li", "4a", 0, 0, 0], ["Cl", "4b", 0.5, 0.5, 0.5]]}}, "measured": ["Measured at an unlisted temperature: a = 5.143 Å (Physikalische Zeitschrift 24, 209, 1923; COD 1010326). Cells that old were often given in kX units, and so may be 0.2% too short. The relaxed volume is 3.0% smaller."], "notes_on_the_results": {"notes": ["Relaxed LiCl: space group Fm-3m, 2 atoms in the primitive cell, 16.50 Å³ per atom, 2.13 g/cm³", "Neighbours: Li has 6 Cl at 2.55 Å [LiCl₆ octahedron]. Cl has 6 Li at 2.55 Å. The shortest Li–Li distance is 3.60 Å.", "Formation energy: −2.114 eV per atom, from bcc Li (space group Im-3m) and Cl₂ molecules.", "Magnetism: no moments survive from a start with parallel spins.", "Band gap (r²SCAN+D4): 7.37 eV, direct, at Γ."]}, "run_times": {"this_calculation": ["r²SCAN+D4 single point, 2 runs (2 atoms): 2 s (10×10×10 k-mesh) and 4 s (7×7×7 k-mesh, spin-polarised) on 4 vCPUs (Intel Xeon).", "r²SCAN+D4 relaxation (2 atoms, 7×7×7 k-mesh, 4 steps): 7 s on 4 vCPUs (Intel Xeon).", "r²SCAN+D4 single point with band energies, 2 runs (2 atoms, 7×7×7 k-mesh): 1 s (bands at 72 k-points) and 1 s (bands at 9 k-points) on 4 vCPUs (Intel Xeon).", "Together these used 60 vCPU-seconds."]}}